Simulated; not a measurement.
{"formula": "Sr2Pd4GaAs3", "space_group": "P-4m2", "property": "electric field gradients and quadrupole couplings", "method": {"name": "r²SCAN", "program": "dft", "known_error": "In our tests on 74 crystals, 83 quadrupole couplings of various elements lay typically 10% from the measured ones, and within 25% four times in five, though small ones can be far off."}, "notes": ["The gradients are for atoms at rest. Vzz is the tensor's principal value of largest size. A coupling is the size of eQVzz/h, for the isotope's tabulated quadrupole moment Q (Stone, IAEA, INDC(NDS)-0833, 2021). A site's number counts its element's sites in the structure's order."], "caution": "Some of these results are doubtful; see the notes after them.", "values": {"sites": {"Sr": {"Vzz_1e21_V_per_m2": -1.53, "asymmetry": 0.6, "isotope": "87Sr", "quadrupole_coupling_size_MHz": 11.3, "highest_NQR_line_MHz": 1.82}, "Pd1": {"Vzz_1e21_V_per_m2": null}, "Pd2": {"Vzz_1e21_V_per_m2": null}, "Pd3": {"Vzz_1e21_V_per_m2": null}, "Ga": {"Vzz_1e21_V_per_m2": -5.41, "asymmetry": 0.0, "isotope": "69Ga", "quadrupole_coupling_size_MHz": 22.4, "highest_NQR_line_MHz": 11.2}, "As1": {"Vzz_1e21_V_per_m2": -8.28, "asymmetry": 0.0, "Vzz_axis": "along c", "isotope": "75As", "quadrupole_coupling_size_MHz": 62.3, "highest_NQR_line_MHz": 31.1}, "As2": {"Vzz_1e21_V_per_m2": 3.19, "asymmetry": 0.68, "Vzz_axis": "along c (towards a neighbouring Pd)", "isotope": "75As", "quadrupole_coupling_size_MHz": 24.0, "highest_NQR_line_MHz": 12.9}}}, "structure": {"cell": {"a": 4.374, "c": 10.352}, "sites": [["Sr", "2g", 0, 0.5, 0.2467], ["Pd", "1a", 0, 0, 0], ["Pd", "1b", 0.5, 0.5, 0], ["Pd", "2g", 0, 0.5, 0.6262], ["Ga", "1c", 0.5, 0.5, 0.5], ["As", "1d", 0, 0, 0.5], ["As", "2g", 0, 0.5, 0.8692]], "relaxed_in": "r²SCAN", "starting_structure": "a calculated one from the Alexandria database"}, "ground_state": {"method": "r²SCAN", "program": "dft", "energy_above_hull_meV_per_atom": 66, "magnetic_order": "none"}, "notes_on_the_results": {"notes": ["In 10²¹ V/m², Vzz comes out as +3.07 (asymmetry 0.00) at Pd1, +2.51 (asymmetry 0.00) at Pd2 and +5.75 (asymmetry 0.03) at Pd3. That isn't given as a value, since it's what is left of large parts that cancel, on which our codes have disagreed.", "By Löwdin's projections, As1's p orbital along the axis of Vzz holds 1.28 electrons, and the two across it 1.12 each on average; As2's p orbital along the axis of Vzz holds 1.18 electrons, and the two across it 1.24 each on average. These counts move charge from anions to cations, so they compare only between sites with like neighbours, and to about 0.03 electron. In our tests an imbalance of under 0.2 electron followed the gradient poorly.", "At Sr and Ga, a coarser mesh of k-points may change the gradient by up to a quarter, or by 0.04 × 10²¹ V/m² where it is small."]}, "run_times": {"this_property": ["r²SCAN single point with electric field gradients, 2 runs (10 atoms): 17 s (968 k-points) and 29 s (1,960 k-points) on 16 vCPUs (AMD EPYC).", "r²SCAN single point (10 atoms, 432 k-points): 46 s on 4 vCPUs (AMD EPYC).", "Together these used 15 vCPU-minutes."]}}